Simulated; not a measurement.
{"formula": "FrCo5Se8", "space_group": "C2/m", "property": "band gap", "method": {"name": "HSE06, without phonons or spin–orbit coupling, but for the values that name the coupling", "program": "dft", "known_error": "In our tests on eight compounds of Cr, Fe, Co or Ni without moments, HSE06's gap was always wider than the measured one, by 0.5 to 2.3 eV, about as much as it lay above plain r²SCAN's."}, "notes": ["If this gap lies between the filled and the empty d levels of Co, HSE06 may overstate it, since in pyrite it sets such levels over 1 eV farther apart than GW does (Zhang and Jiang, 2021, Front. Chem. 9, 747972).", "HSE06's band edges were sought on its k-mesh, at points where the ground state's bands lie at or near their edges, and where its own levels pointed to a narrower gap. So a place that symmetry doesn't fix is usually taken from those bands, and is only rough.", "The change that spin–orbit coupling makes to the gap is from HSE06 made self-consistent with it.", "Coordinates of k are in the reciprocal axes of the conventional cell.", "The remaining notes are on the crystal's structure and ground state.", "Nearly all the compounds of Fr from which the hull is built are copies of like elements' compounds, so a missing competing phase is likelier than usual."], "caution": "The crystal's structure or ground state is in some doubt; see the notes after the results.", "values": {"band_gap_eV": 0.41, "gap_type": "indirect", "valence_top_at": "Γ", "conduction_bottom_at": "near k = (0, 0.39, 0.5)", "least_direct_gap_eV": 0.84, "least_direct_gap_at": "Γ", "band_gap_with_spin_orbit_eV": 0.31, "least_direct_gap_with_spin_orbit_eV": 0.73}, "structure": {"cell": {"a": 18.383, "b": 3.559, "c": 8.669, "beta": 105.2}, "sites": [["Fr", "2a", 0, 0, 0], ["Co", "2d", 0, 0.5, 0.5], ["Co", "4i", 0.1618, 0, 0.4885], ["Co", "4i", 0.2053, 0, 0.8257], ["Se", "4i", 0.0754, 0, 0.6425], ["Se", "4i", 0.2591, 0, 0.3436], ["Se", "4i", 0.3218, 0, 0.0179], ["Se", "4i", 0.4084, 0, 0.6508]], "relaxed_in": "r²SCAN", "starting_structure": "a guess, made by putting other elements into another crystal's structure, with its cell estimated from like compounds, by learned potentials and a fit to DFT's volumes"}, "ground_state": {"method": "r²SCAN", "program": "dft", "energy_above_hull_meV_per_atom": 35, "band_gap_eV": 0.0, "band_gap_with_spin_orbit_eV": 0.0, "magnetic_order": "none"}, "notes_on_the_results": {"notes": ["The remaining notes are on the crystal's structure and ground state.", "The ground state's bands, in r²SCAN, touch or overlap only slightly, and that functional can close a real gap.", "Spin–orbit coupling takes the ground state's density of states at the Fermi level from 0.08 to 0.12 per eV per atom."]}, "run_times": {"this_property": ["HSE06 single point with band energies, 6 runs (14 atoms): from 25 s (25 k-points, bands at 5 k-points) to 42 s (36 k-points, bands at 5 k-points) on 32 vCPUs (Intel Xeon), summing to 3.5 min.", "HSE06 single point, 3 runs (14 atoms): from 27 s (25 k-points) to 54 s (48 k-points) on 16 vCPUs (Intel Xeon), summing to 2.2 min.", "HSE06+SOC single point with band energies, 2 runs (14 atoms, 36 k-points): 97 min (bands at 5 k-points) and 2.3 h (bands at 1 k-point) on 32 vCPUs (Intel Xeon).", "Together these used 129 vCPU-hours."]}}